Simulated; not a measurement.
{"formula": "GaGeTe", "space_group": "R-3m", "property": "vacancy", "of": {"defect": "Ga vacancy", "charge": 0}, "method": {"name": "r²SCAN+rVV10 supercell, relaxed in a fixed cell", "program": "dft", "known_error": "In 25 pure metals the vacancy's energy was 0.3 eV from the measured one on average and up to 1.1 eV off, and five vacancies other than O's in compounds with a gap were 0.2 to 1.1 eV too low; no alloy or metallic compound was checked, and of magnetic compounds only two oxides, whose O vacancies were 0.3 and 0.9 eV too high."}, "notes": ["It is in a supercell of 60 atoms that repeats every 10.7 Å.", "In the compound the chemical potential of Ga is at most its element's, and wherever it is lower, the vacancy costs less by as much.", "This functional tends to spread holes that may really be localised, with a distortion and a deep level, and no starting structure was made to localise a single one.", "Only the neutral defect was calculated, though in a crystal with a gap a charged one may cost less.", "The values leave out spin–orbit coupling.", "The remaining notes are on the crystal's structure and ground state.", "Without spin–orbit coupling, a narrow gap in r²SCAN+rVV10 of a compound of Sb, Te, Hg or Tl can be too wide as well as too narrow."], "caution": "Some of these results are doubtful; see the notes after them.", "structure": {"cell": {"a": 4.05, "c": 35.078}, "sites": [["Ga", "6c", 0, 0, 0.2472], ["Ge", "6c", 0, 0, 0.178], ["Te", "6c", 0, 0, 0.3835]], "relaxed_in": "r²SCAN+rVV10", "starting_structure": "a calculated one from the Materials Project"}, "values": {"formation_energy_with_its_atom_put_in_its_element_eV": 1.81, "the_same_with_no_atom_moved_eV": 2.22, "element_as": "α-Ga (space group Cmce)", "change_of_net_moment_muB": null}, "ground_state": {"method": "r²SCAN+rVV10", "program": "dft", "energy_above_hull_meV_per_atom": 0, "magnetic_order": "none"}, "notes_on_the_results": {"notes": ["In the unrelaxed cell, electrons or holes crowd the bands, for which our own rough estimate has taken 0.57 eV off. Without such corrections, relaxing gains 0.67 eV.", "Relaxing moves the nearest atoms: 1 Ge by 0.12 Å inwards; 3 Te by between 1.02 Å inwards and 0.02 Å outwards. The only distance that shortens by 0.4 Å or more, to under 3.6 Å, is Ge–Te, from 4.37 to 2.90 Å.", "It has no moment in this cell, where both spins share an odd number of electrons equally, though a lone vacancy would have at least one unpaired. The crystal's gap in r²SCAN+rVV10 is 0.53 eV, and the vacancy leaves 1.0 holes in the valence band or near it. Electrons or holes crowd the band of so small a cell, and an estimate of that, 0.34 eV, has been taken off the energy. Even so, the vacancy's energy can lie 0.5 eV from a lone one's.", "A learned potential (PET-OMat) gave DFT its first guess. It also pushed the atoms around this vacancy to look for other minima, and the lowest that it reached in that way led DFT to the same energy as another starting structure. Two further starting structures for DFT had a new bond between two of the vacancy's anions, or one anion moved into the empty site. Those gave no clearly lower form. Also relaxed: the same site from the undistorted crystal, 0.02 eV higher (its largest move is Te's 1.24 Å and its shortest new contact is Ge–Te at 2.89 Å)."]}, "run_times": {"this_property": ["The learned potential PET-OMat, relaxations of a supercell with a vacancy (59 atoms, 1 defect position): 67 s on 16 vCPUs (AMD EPYC).", "r²SCAN+rVV10 relaxation in a fixed cell, 6 runs (8 k-points): from 52 s (59 atoms, 9 steps) to 2.6 min (59 atoms, 12 steps) on 16 vCPUs, summing to 8.1 min.", "r²SCAN+rVV10 single point, 13 runs (59 atoms): from 31 s (8 k-points) to 2.0 min (36 k-points) on 16 vCPUs (AMD EPYC), summing to 16 min.", "r²SCAN+rVV10 single point, 2 runs (6 atoms): 9 s (80 k-points) and 21 s (360 k-points) on 4 vCPUs (AMD EPYC).", "Together these used 6.8 vCPU-hours.", "Its runs, timed or not, include those on the perfect crystal, but not any shared ones behind its element's energy."]}}